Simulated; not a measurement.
{"formula": "NbON", "space_group": "P2_1/m", "property": "electric field gradients and quadrupole couplings", "method": {"name": "r²SCAN", "program": "dft", "known_error": "In our tests on 74 crystals, 83 quadrupole couplings of various elements lay typically 10% from the measured ones, and within 25% four times in five, though small ones can be far off."}, "notes": ["The gradients are for atoms at rest. Vzz is the tensor's principal value of largest size. A coupling is the size of eQVzz/h, for the isotope's tabulated quadrupole moment Q (Stone, IAEA, INDC(NDS)-0833, 2021).", "The remaining notes are on the crystal's structure and ground state.", "The gap in r²SCAN is typically 20 to 30% too narrow, by our tests."], "structure": {"cell": {"a": 3.859, "b": 3.32, "c": 5.284, "beta": 106.74}, "sites": [["Nb", "2e", 0.1448, 0.25, 0.2865], ["O", "2e", 0.7674, 0.25, 0.9294], ["N", "2e", 0.7319, 0.25, 0.4422]], "relaxed_in": "r²SCAN", "starting_structure": "a calculated one from the Alexandria database"}, "values": {"sites": {"Nb": {"Vzz_1e21_V_per_m2": 4.05, "asymmetry": 0.42, "Vzz_axis": "along b", "isotope": "93Nb", "quadrupole_coupling_size_MHz": 31.4, "highest_NQR_line_MHz": 5.15}, "O": {"Vzz_1e21_V_per_m2": -1.81, "asymmetry": 0.24, "isotope": "17O", "quadrupole_coupling_size_MHz": 1.12, "highest_NQR_line_MHz": 0.332}, "N": {"Vzz_1e21_V_per_m2": -1.37, "asymmetry": 0.13, "isotope": "14N", "quadrupole_coupling_size_MHz": 0.679, "highest_NQR_line_MHz": 0.531}}}, "ground_state": {"method": "r²SCAN", "program": "dft", "energy_above_hull_meV_per_atom": 68, "magnetic_order": "none"}, "notes_on_the_results": {"notes": ["By Löwdin's projections, Nb's d orbitals hold 3.17 electrons, and dxy + dx²−y² − (dxz + dyz)/2 − dz² is +0.07, with z along the axis of Vzz. These counts move charge from anions to cations, so they compare only between sites with like neighbours, and to about 0.03 electron. A positive imbalance makes Vzz more positive, but uneven p orbitals, which aren't counted, often outweigh it.", "The remaining notes are on the crystal's structure and ground state.", "The crystal lies 68 meV per atom above another structure of this formula, a measured one (COD 1525453) in space group P2_1/c."]}, "run_times": {"this_property": ["r²SCAN single point with electric field gradients (6 atoms, 560 k-points): 12 s on 4 vCPUs (Intel Xeon).", "r²SCAN single point (6 atoms, 560 k-points): 14 s on 4 vCPUs (Intel Xeon).", "Together these used 1.7 vCPU-minutes."]}}